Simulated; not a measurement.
{"formula": "RbLaSiTe4", "space_group": "P2_1/m", "property": "orbital make-up of the electronic states", "method": {"name": "r²SCAN+rVV10, with Löwdin's projections of the states", "program": "our DFT code", "known_error": "In our tests on 61 crystals, our DFT code and VASP agreed within 0.05 eV on a centre and 1 point on a share nine times in ten, but another choice of orbitals often changes a share by 10 to 60% of itself, and typically moves a centre by 0.1 eV, or by 0.3 for an early metal's d and 0.7 for a metal's p."}, "notes": ["Our DFT code projects the states on free atoms' orbitals, made orthogonal by Löwdin's method, and our own script averages over energy, so counts and shares are approximate.", "A shell's centre is the mean energy of the middle 80% of its filled states, over all its element's atoms, and its marks are the means around their 10% and 90% points. Its count includes its share of the bonds, so a formally empty shell has one too.", "The shares of the highest filled and the lowest empty state are means over any states that are degenerate with them. Those within 0.3 eV can differ, since a flatter band nearby can outweigh that state.", "The rest of the states lies in shells that aren't named, such as most elements' outer s, or in no orbital, as between the atoms. At the lowest empty state it is so large that the named shells are a poor description. Most metals' empty p shells aren't projected on, so their neighbours' counts and shares take in part of that weight.", "The d shell of La is wide enough to take in part of the neighbours' states, so its weight in the filled states can be too high.", "The f shell of La is empty in the free atom, so its count is mixed in from other states, and its weight in the filled states depends much on the projection.", "r²SCAN puts the empty f levels of La too low, so their share of the lowest empty states can be too high.", "These states are calculated without spin–orbit coupling, which would split Rb 4p and Te 5p.", "The remaining notes are on the crystal's structure and ground state.", "The gap in r²SCAN+rVV10 is typically 20 to 30% too narrow, by our tests.", "With spin–orbit coupling a gap in r²SCAN+rVV10 is usually too narrow, so it needn't be nearer the real one than the gap without."], "values": {"filled_shells": {"Rb 4p": {"electrons_per_atom": 6.0, "centre_eV": -11.35, "lower_mark_eV": -11.5, "upper_mark_eV": -11.0}, "La 5d": {"electrons_per_atom": 1.8, "centre_eV": null, "lower_mark_eV": null, "upper_mark_eV": -0.9}, "La 4f": {"electrons_per_atom": 0.2, "centre_eV": -1.24, "lower_mark_eV": -3.8, "upper_mark_eV": -0.5}, "Si 3p": {"electrons_per_atom": 2.5, "centre_eV": null, "lower_mark_eV": null, "upper_mark_eV": -2.6}, "Te 5s": {"electrons_per_atom": 1.8, "centre_eV": -10.55, "lower_mark_eV": -12.1, "upper_mark_eV": -6.6}, "Te 5p": {"electrons_per_atom": 4.5, "centre_eV": -2.0, "lower_mark_eV": -4.3, "upper_mark_eV": -0.7}}, "shares_within_0.3_eV_of_the_valence_band_top_percent": {"Te 5p": 92, "La 5d": 2, "La 4f": 1, "Si 3p": 1, "Te 5s": 1, "the rest": 3}, "shares_within_0.3_eV_of_the_conduction_band_bottom_percent": {"La 5d": 34, "Te 5p": 28, "La 4f": 3, "Te 5s": 1, "Si 3p": 1, "the rest": 32}, "shares_of_the_highest_filled_state_percent": {"Te 5p": 93, "La 5d": 3, "Si 3p": 1, "the rest": 2}, "shares_of_the_lowest_empty_state_percent": {"Te 5p": 33, "La 5d": 21, "La 4f": 3, "Te 5s": 2, "Si 3p": 1, "the rest": 40}}, "structure": {"cell": {"a": 7.274, "b": 7.53, "c": 9.866, "beta": 108.7}, "sites": [["Rb", "2e", 0.2492, 0.25, 0.0606], ["La", "2e", 0.2347, 0.25, 0.5549], ["Si", "2e", 0.7891, 0.25, 0.6825], ["Te", "2e", 0.5897, 0.25, 0.4228], ["Te", "2e", 0.5975, 0.25, 0.8508], ["Te", "4f", 0.0165, 0.5096, 0.7248]], "relaxed_in": "r²SCAN+rVV10", "starting_structure": "a calculated one from the Alexandria database"}, "ground_state": {"method": "r²SCAN+rVV10", "program": "our DFT code", "energy_above_hull_meV_per_atom": 0, "magnetic_order": "none"}, "notes_on_the_results": {"notes": ["Part of La 5d lies far down, among the s bands, which pull its lower mark down to −9.0 eV, and can pull its centre too, which comes out at −2.54 eV, so neither is given as a value.", "Part of Si 3p lies far down, among the s bands, which pull its lower mark down to −10.7 eV, and can pull its centre too, which comes out at −5.10 eV, so neither is given as a value.", "Energies are from the valence-band top, and states are counted down to −12 eV, or −17 for Rb 4p, La 5d, Si 3p, Te 5s and Te 5p. A shell may have gaps between its marks, so its centre is a mean and needn't be a level. Weight in a distant band can pull a mark far out, and the centre too.", "The highest energy at which Rb 4p holds most of the states is −11.25 eV, and the next band begins 0.30 eV above that."]}, "run_times": {"this_property": ["Our DFT code, r²SCAN+rVV10 single point with density of states (14 atoms, 48 k-points, 384-point k-mesh for the density of states): 35 s on 16 vCPUs (AMD EPYC)."]}}